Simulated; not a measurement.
{"formula": "BiGaCl4", "space_group": "C2/c", "property": "Seebeck coefficient against doping and temperature", "of": {"carriers": "holes"}, "method": {"name": "Boltzmann equation at a constant relaxation time, on r²SCAN's bands with spin–orbit coupling and without rVV10", "program": "The DFT code and BoltzTraP2 26.3.1", "known_error": "In our only tests with gaps over 1 eV in r²SCAN, on three oxides and TiCoSb, whose gaps reach 2.2 eV, it fell short of all 14 measured coefficients, typically by a third. Our checks add no k-points between the lines that a note describes, so a value can occasionally be off by several times what they show, above all where many bands cross near an edge, as in a supercell."}, "notes": ["Each mass is that of one parabolic band with as many holes and the same conductivity or Seebeck coefficient.", "The values without an axis are for grains of all orientations side by side. In so low a symmetry the axes are the conductivity's principal ones, which are found anew at each doping and temperature.", "While one sign of carrier conducts, the coefficient depends on how the relaxation time changes with energy, and not on its length. The second set of values has scattering in proportion to the density of states, which in doped crystals missed measurements by more, nearly always falling short, and sometimes had the wrong sign.", "The highest power factor is sought among the dopings of 10¹⁷ to 10²¹ per cm³ that give the coefficient the carriers' own sign, and leave the Fermi level within 0.5 eV of the gap.", "Doping only moves the Fermi level in the static crystal's bands, which is crude at 10²¹ per cm³. Phonon drag and polarons are left out, and whether the crystal can be so doped or so heated isn't calculated.", "The remaining notes are on the crystal's structure and ground state.", "Without spin–orbit coupling, the gap in r²SCAN+rVV10 of a compound of Pb, Bi or Po can be far wider than the real one, as it is in PbTe and Bi₂Te₃.", "With spin–orbit coupling a gap in r²SCAN+rVV10 is usually too narrow, so it needn't be nearer the real one than the gap without."], "structure": {"cell": {"a": 7.603, "b": 17.119, "c": 6.53, "beta": 117.58}, "sites": [["Ga", "4e", 0, 0.191, 0.25], ["Bi", "4e", 0, 0.4284, 0.25], ["Cl", "8f", 0.2294, 0.4477, 0.7145], ["Cl", "8f", 0.2365, 0.3193, 0.228]], "relaxed_in": "r²SCAN+rVV10", "starting_structure": "a guess, made by putting other elements into a known structure and scaling its cell"}, "values": {"net_doping_per_cm3": [1e+18, 1e+19, 1e+20, 1e+21], "seebeck_coefficient_microvolt_per_K": {"300 K": [650, 453, 265, 116], "600 K": [748, 550, 352, 159], "900 K": [774, 575, 377, 175]}, "seebeck_coefficient_with_scattering_by_density_of_states_microvolt_per_K": {"300 K": [553, 355, 164, 9], "600 K": [669, 471, 273, 84], "900 K": [718, 519, 321, 123]}, "seebeck_coefficient_by_axis_microvolt_per_K": {"best conducting": {"300 K": [661, 464, 276, 130], "600 K": [762, 564, 366, 173], "900 K": [785, 586, 388, 186]}, "second": {"300 K": [632, 435, 246, 96], "600 K": [731, 533, 335, 142], "900 K": [760, 562, 364, 162]}, "third": {"300 K": [655, 458, 270, 112], "600 K": [742, 544, 346, 149], "900 K": [765, 567, 368, 165]}}, "conductivity_over_relaxation_time_1e18_per_ohm_m_s": {"300 K": [0.0074, 0.074, 0.69, 4.6], "600 K": [0.0034, 0.034, 0.33, 2.7], "900 K": [0.0022, 0.022, 0.21, 1.8]}, "conductivity_over_relaxation_time_by_axis_1e18_per_ohm_m_s": {"best conducting": {"300 K": [0.0092, 0.092, 0.87, 6.3], "600 K": [0.0047, 0.047, 0.46, 4.0], "900 K": [0.0032, 0.032, 0.31, 2.8]}, "second": {"300 K": [0.0073, 0.072, 0.66, 3.9], "600 K": [0.0029, 0.029, 0.28, 2.1], "900 K": [0.0017, 0.017, 0.17, 1.4]}, "third": {"300 K": [0.0058, 0.057, 0.54, 3.8], "600 K": [0.0027, 0.026, 0.26, 2.1], "900 K": [0.0016, 0.016, 0.16, 1.4]}}, "fermi_level_below_the_valence_band_top_eV": {"300 K": [-0.13, -0.07, -0.01, 0.07], "600 K": [-0.35, -0.23, -0.11, 0.02], "900 K": [-0.58, -0.4, -0.22, -0.03]}, "conductivity_mass_in_electron_masses": {"300 K": [3.8, 3.8, 4.1, 6.1], "600 K": [8.2, 8.3, 8.4, 10], "900 K": [13, 13, 13, 15]}, "seebeck_mass_in_electron_masses": {"300 K": [3.4, 3.4, 3.6, 4.3], "600 K": [3.6, 3.6, 3.6, 3.3], "900 K": [2.9, 2.9, 2.9, 2.6]}, "highest_power_factor_over_relaxation_time_1e10_W_per_m_K2_s": {"300 K": 6.8, "600 K": 7.2, "900 K": 5.8}, "doping_at_that_power_factor_per_cm3": {"300 K": 5e+20, "600 K": 7e+20, "900 K": 7e+20}, "seebeck_coefficient_at_that_power_factor_microvolt_per_K": {"300 K": 152, "600 K": 194, "900 K": 203}, "gap_of_these_bands_eV": 2.2}, "ground_state": {"method": "r²SCAN+rVV10", "program": "dft", "energy_above_hull_meV_per_atom": 170, "magnetic_order": "none"}, "notes_on_the_results": {"notes": ["The bands have a gap of 2.20 eV, against a gap of 3.02 eV without spin–orbit coupling.", "Within 0.3 eV of their top, the valence bands have maxima at Γ (one valley), at Γ (one valley, 0.06 eV lower) and at the zone-boundary point k = (0, 1, 0.5) (one valley, 0.13 eV lower). Here k is in the reciprocal axes of the conventional cell. Valleys with a barrier of under 15 meV between them count as one. Where two bands cross, the interpolation can make the crossing look like a valley.", "The sums count the calculated bands' states within 1.2 eV of the band edges, with BoltzTraP2's limit on the Fermi function's argument (fd._FD_XMAX) set to 60. For the second set, our script finds the mean squared velocity at each energy in bins of 0.005 meV, on up to eight randomly shifted k-meshes.", "BoltzTraP2 interpolated the bands from 361 k-points that symmetry leaves distinct, and misses further points near the edges by about 1 meV. The crystal's lattice planes lie up to 8.6 Å apart, so each k-point near a band edge was put on a line of 16 across the zone, at right angles to those planes. As a check, the sums were repeated with lines of half as many, and with a Fourier series that is smoother from one line to the next, each time with other random shifts. That changes the given tables of Seebeck coefficients and conductivities by 2% or less, with a coefficient's size taken as at least 86 μV/K and at most 500."]}, "run_times": {"this_property": ["r²SCAN single point, 2 runs (12 atoms): 11 s (24 k-points) and 30 s (120 k-points) on 4 vCPUs (AMD EPYC).", "r²SCAN single point with band energies (12 atoms, 24 k-points, bands at 54 k-points): 5 s on 16 vCPUs (AMD EPYC).", "r²SCAN single point with band energies (12 atoms, 24 k-points, bands at 10 k-points): 12 s on 4 vCPUs (Intel Xeon).", "r²SCAN+SOC single point with band energies, 4 runs (12 atoms, 24 k-points): from 56 s (bands at 39 k-points) to 7.7 min (bands at 129 k-points) on 16 vCPUs, summing to 15 min.", "BoltzTraP2, band interpolation and Boltzmann transport, 3 runs (12 atoms, 6 bands): from 13 s to 17 s (both of those: 361 irreducible k-points) on 4 vCPUs (Intel Xeon), summing to 44 s.", "BoltzTraP2, band interpolation and search for valleys (12 atoms, 6 bands, 109 irreducible k-points): 2 s on 4 vCPUs (AMD EPYC).", "Together these used 4.1 vCPU-hours."]}}